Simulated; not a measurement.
{"formula": "NaInCr2O8·2H2O", "space_group": "C2/m", "property": "phonon spectrum", "method": {"name": "harmonic phonons by finite displacements in r²SCAN", "program": "Our DFT code for the forces and phonopy 4.13 for the interpolation, with our own scripts for the force constants and sums", "known_error": "In our tests of r²SCAN, 11 of 136 crystals with a measured structure had an imaginary mode, and in 7 crystals whose lowest mode was at 20i to 73i cm⁻¹, VASP's lay within 9 cm⁻¹ of it."}, "notes": ["The force constants are from frozen waves at 6 distinct wavevectors, on a superlattice that is at least 11 Å across.", "The LO–TO splitting is from Born charges and ε∞ found by perturbation theory in our DFT code with r²SCAN.", "The optical frequencies at Γ are without the shift of the longitudinal modes.", "The zone's boundary is listed only where a wave doubles the cell.", "The dispersion's lines are in the reciprocal axes of the conventional cell, and run from Γ up to the wave that doubles the primitive cell. A point with * is interpolated, which is least sure for the lowest branches, and can make a real mode imaginary. At ζ = 0 the longitudinal modes have their shift for that direction.", "A negative frequency is an imaginary one.", "Wavevectors q are in the reciprocal axes of the conventional cell.", "The remaining notes are on the crystal's structure and ground state.", "In a chromate or an alkali metal's vanadate, the gap in r²SCAN can be too wide, as four were by 15 to 23% in our tests."], "caution": "Some of these results are doubtful; see the notes after them.", "values": {"has_imaginary_modes": true, "most_imaginary_frequency_cm-1": -150, "most_imaginary_at": "Γ", "highest_frequency_cm-1": 3493, "optical_frequencies_at_gamma_cm-1": [-150, 34, 63, 86, 95, 97, 107, 111, 125, 127, 136, 141, 162, 178, 196, 213, 232, 242, 254, 261, 347, 348, 358, 361, 392, 395, 404, 418, 430, 434, 448, 450, 516, 626, 659, 748, 757, 815, 844, 882, 907, 960, 962, 1001, 1018, 1535, 1545, 3364, 3366, 3403, 3403], "highest_longitudinal_frequency_at_gamma_cm-1": 3493, "frequencies_at_zone_boundary_cm-1": {"q = (0, 0, 1/2)": [-148, -37, 50, 57, 70, 88, 93, 93, 106, 108, 114, 124, 128, 128, 141, 161, 191, 196, 201, 237, 252, 263, 266, 343, 348, 358, 365, 389, 402, 405, 407, 435, 440, 448, 456, 514, 627, 661, 768, 785, 812, 847, 905, 907, 958, 960, 1003, 1067, 1537, 1541, 3349, 3367, 3441, 3465], "q = (1, 0, 0)": [-147, 45, 55, 68, 71, 74, 93, 101, 103, 105, 108, 109, 128, 129, 151, 165, 195, 202, 217, 220, 242, 243, 249, 346, 357, 365, 369, 389, 399, 403, 411, 427, 430, 440, 466, 521, 632, 656, 751, 764, 812, 846, 907, 913, 968, 992, 1006, 1021, 1538, 1543, 3371, 3393, 3403, 3403], "q = (1, 0, 1/2)": [-147, -43, 43, 55, 55, 78, 85, 104, 108, 117, 121, 131, 131, 132, 143, 163, 172, 189, 226, 232, 243, 251, 265, 346, 356, 361, 370, 395, 403, 411, 413, 428, 429, 444, 467, 513, 633, 659, 744, 764, 814, 844, 897, 917, 960, 982, 1010, 1031, 1532, 1539, 3357, 3360, 3427, 3448], "q = (1/2, 1/2, 1/2)": [26, 65, 69, 73, 83, 84, 105, 109, 111, 120, 121, 137, 142, 148, 157, 172, 176, 211, 221, 240, 248, 249, 327, 331, 357, 368, 373, 388, 389, 412, 416, 427, 440, 441, 458, 476, 640, 647, 747, 752, 867, 871, 902, 930, 964, 969, 1015, 1019, 1535, 1536, 3354, 3358, 3428, 3433], "q = (1/2, 1/2, 0)": [45, 52, 65, 70, 81, 86, 95, 98, 106, 117, 135, 135, 155, 159, 160, 166, 169, 208, 214, 233, 242, 244, 324, 340, 346, 365, 376, 393, 395, 410, 419, 432, 433, 437, 468, 490, 638, 641, 742, 752, 859, 878, 884, 937, 966, 984, 1004, 1009, 1536, 1543, 3369, 3370, 3402, 3402]}, "dispersion_cm-1": {"(ζ, 0, 0)": {"ζ = 0": [-150, 0, 0, 0, 34, 63, 86, 97, 97, 109, 111, 125, 136, 141, 157, 172, 178, 196, 216, 232, 242, 260, 261, 348, 350, 358, 361, 392, 395, 404, 418, 430, 434, 447, 455, 516, 626, 659, 748, 757, 815, 844, 907, 909, 960, 999, 1001, 1021, 1535, 1546, 3366, 3391, 3403, 3403], "ζ = 1/2*": [-149, 29, 38, 43, 57, 64, 87, 99, 100, 105, 111, 120, 136, 141, 148, 166, 187, 204, 213, 226, 241, 251, 256, 347, 354, 362, 365, 388, 401, 403, 414, 428, 432, 443, 461, 519, 629, 657, 750, 761, 814, 845, 908, 910, 965, 993, 1005, 1021, 1536, 1545, 3368, 3392, 3401, 3405], "ζ = 1": [-147, 45, 55, 68, 71, 74, 93, 101, 103, 105, 108, 109, 128, 129, 151, 165, 195, 202, 217, 220, 242, 243, 249, 346, 357, 365, 369, 389, 399, 403, 411, 427, 430, 440, 466, 521, 632, 656, 751, 764, 812, 846, 907, 913, 968, 992, 1006, 1021, 1538, 1543, 3371, 3393, 3403, 3403]}, "(0, ζ, 0)": {"ζ = 0": [-98, 0, 0, 0, 34, 64, 86, 95, 99, 107, 111, 125, 127, 136, 162, 178, 182, 196, 213, 242, 244, 254, 308, 347, 348, 358, 363, 392, 395, 404, 418, 430, 437, 447, 450, 516, 626, 659, 748, 757, 815, 882, 907, 960, 962, 965, 1001, 1018, 1535, 1545, 3363, 3366, 3403, 3403], "ζ = 1/2*": [36, 52, 53, 77, 85, 90, 103, 104, 111, 115, 117, 138, 154, 157, 157, 167, 169, 209, 216, 229, 244, 244, 324, 340, 346, 365, 380, 388, 395, 409, 421, 426, 431, 444, 479, 481, 639, 641, 741, 754, 864, 872, 884, 946, 966, 981, 1003, 1009, 1536, 1543, 3365, 3372, 3400, 3404], "ζ = 1": [-147, 45, 55, 68, 71, 74, 93, 101, 103, 105, 108, 109, 128, 129, 151, 165, 195, 202, 217, 220, 242, 243, 249, 346, 357, 365, 369, 389, 399, 403, 411, 427, 430, 440, 466, 521, 632, 656, 751, 764, 812, 846, 907, 913, 968, 992, 1006, 1021, 1538, 1543, 3371, 3393, 3403, 3403]}, "(0, 0, ζ)": {"ζ = 0": [-150, 0, 0, 0, 34, 63, 86, 95, 97, 108, 111, 125, 129, 136, 141, 164, 178, 196, 217, 232, 242, 261, 297, 348, 348, 358, 361, 393, 395, 404, 418, 434, 435, 447, 451, 516, 626, 659, 757, 793, 815, 844, 902, 907, 960, 962, 1001, 1067, 1535, 1545, 3364, 3366, 3403, 3483], "ζ = 1/4*": [-149, -20, 30, 36, 66, 79, 83, 95, 97, 110, 112, 123, 129, 130, 142, 164, 182, 193, 221, 228, 245, 261, 283, 345, 349, 358, 363, 392, 399, 405, 413, 432, 440, 446, 454, 515, 626, 660, 761, 790, 813, 846, 904, 907, 959, 961, 1002, 1067, 1536, 1543, 3354, 3367, 3422, 3476], "ζ = 1/2": [-148, -37, 50, 57, 70, 88, 93, 93, 106, 108, 114, 124, 128, 128, 141, 161, 191, 196, 201, 237, 252, 263, 266, 343, 348, 358, 365, 389, 402, 405, 407, 435, 440, 448, 456, 514, 627, 661, 768, 785, 812, 847, 905, 907, 958, 960, 1003, 1067, 1537, 1541, 3349, 3367, 3441, 3465]}}, "density_of_states": {"bin_width_cm-1": 200, "percent_of_modes": [31, 21, 13, 7, 11, 4, 0, 4, 0, 0, 0, 0, 0, 0, 0, 0, 4, 4], "percent_imaginary": 1.7}, "mean_frequency_cm-1": null, "zero_point_energy_meV_per_atom": null, "vibrational_entropy_J_per_K_mol_atoms": null, "isochoric_heat_capacity_J_per_K_mol_atoms": null}, "structure": {"cell": {"a": 10.773, "b": 5.608, "c": 7.323, "beta": 112.5}, "sites": [["Na", "2a", 0, 0, 0], ["In", "2c", 0, 0, 0.5], ["Cr", "4i", 0.386, 0, 0.1765], ["O", "4i", 0.2104, 0, 0.5601], ["O", "4i", 0.251, 0, 0.2222], ["O", "4i", 0.3483, 0, 0.943], ["O", "8j", 0.0232, 0.2547, 0.7278], ["H", "4i", 0.2456, 0, 0.4548], ["H", "4i", 0.2796, 0, 0.6944]], "relaxed_in": "r²SCAN", "starting_structure": "a measured one from the Crystallography Open Database"}, "ground_state": {"method": "r²SCAN", "program": "our DFT code", "energy_above_hull_meV_per_atom": 0, "magnetic_order": "none"}, "notes_on_the_results": {"notes": ["There are imaginary modes at 4 of the 6 wavevectors that were calculated. The lowest calculated mode is 150i cm⁻¹ at Γ. It has 76% of its kinetic energy on O and 21% on H, and moves the atoms mostly along b. H moves furthest. So the crystal would distort at 0 K, unless zero-point motion prevents it. Heat can make such a structure stable, which harmonic phonons can't show.", "The sums over the modes don't count as values, since they need every mode to be real. With every imaginary mode, which is 1.7% of all, taken as a real one of the same size, the sums over the zone give a mean frequency of 658 cm⁻¹, a zero-point energy of 122.4 meV per atom, and at 298 K an entropy of 19.7 and a heat capacity of 16.2 J/(K·mol of atoms). The lowest gap in the spectrum runs from 521 to 626 cm⁻¹."]}, "run_times": {"this_property": ["Our DFT code, r²SCAN single point (18 atoms, 96 k-points): 18 s on 4 vCPUs (AMD EPYC).", "Our DFT code, r²SCAN single point, 148 runs: from 7 s (18 atoms, 96 k-points) to 29 s (36 atoms, 48 k-points) on 16 vCPUs (AMD EPYC), summing to 43 min.", "Our DFT code, r²SCAN DFPT permittivity and Born charges with their ground state (18 atoms, 72 k-points, further k-points of its own for the field's response): 14 s on 16 vCPUs (AMD EPYC).", "phonopy, phonon spectrum and thermal properties from given force constants (18 atoms): 11 s on 4 vCPUs (AMD EPYC).", "phonopy, phonon density of states from given force constants (18 atoms): 5 s on 4 vCPUs (AMD EPYC).", "phonopy, phonon dispersion from given force constants (18 atoms): 1 s on 4 vCPUs (AMD EPYC).", "Together these used 11 vCPU-hours."]}}